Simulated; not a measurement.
{"material": "amorphous Sb₃₂As₁₃Te₅₅", "nominal_atomic_percent": {"As": 13.0, "Sb": 32.0, "Te": 55.0}, "how_its_cells_were_made": "A learned potential (a NEP) cooled 6 melts of about 100 atoms (starting temperature 1200 K) at 0.7 to 6.3 K/ps, under 0.3 GPa, and another, PET-MAD, annealed them. VASP, in r²SCAN+rVV10 without spin, then relaxed each glass's atoms and volume at 0 K. The melts were cooled under a load, which was chosen to bring six trial glasses near their measured densities. So fast a quench leaves more disorder than a real glass has, and the composition may really crystallise or unmix.", "remarks": ["Some of these results are doubtful; see the notes after them."], "cell": "Number 5 of 5. One cell's values scatter about the glass's.", "atoms_in_the_cell": {"As": 13, "Sb": 33, "Te": 56}, "structure": {"method": "A learned potential's quench, last relaxed in r²SCAN+rVV10 by our DFT code.", "cubic_cell_side_angstrom": 15.206, "positions_angstrom": {"As": [[6.84, 7.63, 3.0], [10.05, 0.32, 9.18], [10.18, 7.18, 5.1], [5.07, 5.29, 7.9], [12.15, 7.88, 3.34], [14.4, 8.96, 9.05], [1.09, 4.24, 15.05], [7.89, 7.35, 6.36], [3.01, 1.54, 2.66], [1.75, 5.19, 12.89], [9.13, 4.13, 12.47], [2.04, 13.88, 11.2], [0.13, 0.46, 5.47]], "Sb": [[7.97, 7.95, 12.61], [4.92, 4.3, 5.0], [11.02, 9.14, 7.09], [13.86, 5.76, 3.64], [0.69, 5.23, 8.33], [14.23, 9.6, 2.01], [11.68, 2.55, 0.77], [11.02, 5.09, 6.52], [11.98, 4.92, 14.28], [13.31, 1.76, 6.71], [4.34, 5.15, 13.61], [5.24, 1.63, 11.21], [8.38, 0.37, 7.03], [0.39, 13.25, 6.62], [11.96, 12.24, 14.65], [5.27, 13.13, 6.73], [6.96, 10.37, 3.83], [2.78, 10.43, 3.81], [3.19, 5.8, 0.98], [2.22, 1.3, 14.62], [2.02, 1.69, 6.99], [9.16, 5.59, 3.04], [7.23, 11.75, 12.89], [0.05, 10.34, 12.67], [9.94, 12.64, 4.84], [4.88, 13.91, 2.09], [3.03, 7.79, 10.39], [12.71, 1.57, 11.24], [8.38, 1.75, 13.6], [8.24, 0.76, 2.9], [0.61, 13.15, 1.16], [10.49, 10.27, 10.37], [7.44, 3.99, 8.43]], "Te": [[9.58, 10.8, 2.76], [7.64, 10.38, 10.41], [0.6, 2.7, 2.82], [10.82, 14.86, 3.16], [13.75, 3.88, 12.3], [8.58, 9.93, 14.56], [14.85, 2.39, 9.02], [1.64, 8.35, 7.95], [5.62, 7.76, 0.72], [9.14, 6.65, 8.54], [5.16, 2.31, 14.04], [11.43, 3.85, 3.79], [14.86, 7.73, 11.29], [7.25, 14.47, 0.65], [2.07, 13.16, 4.27], [4.83, 10.19, 13.21], [13.48, 6.49, 6.6], [14.77, 0.92, 0.88], [1.54, 4.29, 5.8], [4.11, 1.11, 5.05], [1.6, 10.39, 0.96], [7.68, 13.13, 8.3], [3.54, 10.58, 10.77], [12.15, 14.62, 7.68], [8.3, 9.97, 6.78], [7.74, 3.95, 5.16], [5.5, 7.64, 8.97], [2.47, 13.89, 8.54], [10.74, 12.65, 11.9], [3.28, 4.23, 9.5], [0.03, 9.47, 4.8], [7.77, 0.32, 11.24], [11.11, 0.71, 13.69], [13.2, 12.21, 2.34], [8.88, 3.07, 1.18], [10.67, 7.78, 11.8], [14.29, 5.89, 0.48], [2.29, 7.59, 13.91], [5.03, 11.07, 1.7], [3.16, 13.8, 14.73], [4.8, 3.45, 2.19], [1.51, 1.21, 11.85], [4.64, 14.0, 11.28], [4.61, 10.46, 6.33], [12.95, 9.62, 14.21], [14.21, 11.34, 10.19], [4.83, 7.12, 4.57], [12.36, 11.22, 5.87], [14.45, 13.33, 13.74], [6.87, 13.48, 4.38], [10.72, 2.8, 9.65], [10.8, 7.23, 1.22], [5.96, 1.48, 7.99], [6.85, 4.49, 11.19], [1.28, 7.27, 3.61], [8.12, 5.68, 14.42]]}}, "density": {"method": "The volume that VASP's r²SCAN+rVV10 gave after the learned potential's quench.", "known_error": "It was about 4% under the measured density in 32 chalcogenide glasses and films.", "g_per_cm3": 5.73}, "thermal_conductivity": {"method": "Calculated by the harmonic theory of Allen and Feldman, in r²SCAN+rVV10 without spin, by our plane-wave PAW DFT code. That relaxed the cell's atoms again at its volume, to 0.003 eV/Å, and found its force constants by perturbation theory, at 300 eV and Γ. They were interpolated to 4×4×4 wavevectors. The long-ranged forces of the Born charges are left out in this cell, where the filled and empty levels at that k-point, which may be a defect's, lie within 0.5 eV, and the levels there are smeared by 0.05 eV. A mode's diffusivity sums its couplings to the others by the heat flux, and we gave that sum's delta function a Gaussian's standard deviation of 0.27 meV, which is four spacings of the lower half of the modes. The modes have Bose–Einstein statistics, and the structure is frozen at every temperature. Anharmonicity, the long free paths of sound waves, any electrons' heat and a film's interfaces are left out.", "known_error": "It usually reads low, and it failed its check on changes. For about 35 chalcogenide glasses and films at room temperature, it gave a median of about 0.75 of the measured value, and 0.6 to 1.15 for eight in ten. Most bulk selenides read about 0.7, as did Ge₂Sb₂Te₅, the best-measured film, while one laboratory's films and two Te-rich glasses mostly read high. It followed the changes among bulk Ge–Ga–Se glasses, but among like tellurides it did worse than assuming none. Other temperatures are unchecked, and many such glasses soften or crystallise below 600 K.", "cautions": ["Some of these results are doubtful; see the notes after them."], "at_300_k_w_per_m_k": 0.156, "along_x_y_and_z_at_300_k_w_per_m_k": [0.168, 0.146, 0.155], "by_temperature_w_per_m_k": {"100 K": 0.147, "150 K": 0.153, "200 K": 0.155, "250 K": 0.156, "300 K": 0.156, "400 K": 0.157, "500 K": 0.157, "600 K": 0.157}, "notes_on_the_results": {"cautions": ["In this cell, some interpolated modes away from Γ are imaginary, and are left out.", "In this cell, halving or doubling the Gaussian changes the value at 300 K by 11%.", "In this cell, halving or doubling the Gaussian changes the value at 100 K by 12%."]}}, "notes_on_the_results": {"remarks": ["3 of the 6 melts showed Bragg peaks at first, and ended amorphous only when cooled again, faster.", "1 of the 6 melts ended with crystallites or stacked layers, and is left out."]}, "run_times": ["r²SCAN+rVV10 relaxation, perturbation theory and Allen–Feldman sums in our DFT code (102 atoms): 3,327 s on 16 vCPUs (AMD EPYC)."]}